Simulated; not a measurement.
{"formula": "CdGa4Sb4S", "space_group": "R3m", "property": "relaxed structure and formation energy", "method": {"name": "r²SCAN+rVV10", "program": "dft", "known_error": "On compounds with a large volume per atom in our tests, it missed measured formation enthalpies by 0.06 eV per atom and volumes by 1.7% on average. Its competing phases and elements may have used any of our builds. Put on one zero, their energies agreed within 0.13 meV per atom in nine of ten, but about one magnetic run in fifty ended in another state."}, "notes": ["A learned potential took the relaxation's first steps, and DFT finished it. No distortion of lower symmetry was looked for, except any that an order of spins or orbitals brings, so the crystal may be unstable against one.", "The values with spin–orbit coupling rest on a further run, with no atom moved. All the others leave it out.", "The hull is built from a list of measured and predicted phases of these elements, in the same method. Most of those were relaxed by a learned potential and then loosely by DFT, which in a few left the potential's cell as it was.", "A label such as Ga1 counts that element's sites, in the structure's order.", "Our list of phases has no other structure of this formula, so none was compared.", "Its two gaps alone don't show whether spin–orbit coupling has inverted the bands.", "With spin–orbit coupling a gap in r²SCAN+rVV10 is usually too narrow, unless the bands are inverted, so it needn't be nearer the real one than the gap without."], "caution": "Some of these results are doubtful; see the notes after them.", "values": {"formation_energy_eV_per_atom": -0.314, "energy_above_hull_meV_per_atom": 8, "cohesive_energy_eV_per_atom": 3.09, "band_gap_eV": 0.41, "gap_is_direct": true, "least_direct_gap_eV": 0.41, "density_g_per_cm3": 5.44, "volume_Å3_per_atom": 27.81, "magnetic_order": "none", "formation_energy_with_spin_orbit_eV_per_atom": -0.313, "band_gap_with_spin_orbit_eV": 0.19, "least_direct_gap_with_spin_orbit_eV": 0.19, "dimensions_of_bonding": 3, "is_polar": true, "nearest_neighbours_Å": {"Ga–S": 2.31, "Cd–S": 2.63, "Ga–Sb": 2.63}, "neighbours": {"Cd": "3 S at 2.63 Å and 1 Sb at 2.77 Å [CdS₃Sb tetrahedron]", "Ga1, Ga3 and Ga4": "4 Sb at 2.63 to 2.65 Å [tetrahedron]", "Ga2": "1 S at 2.31 Å and 3 Sb at 2.63 Å [GaSSb₃ tetrahedron]", "Sb1, Sb2 and Sb3": "4 Ga at 2.63 to 2.65 Å [tetrahedron]", "Sb4": "3 Ga at 2.63 Å and 1 Cd at 2.77 Å", "S": "1 Ga at 2.31 Å and 3 Cd at 2.63 Å [SGaCd₃ tetrahedron]"}, "lowest_mixture_of_other_formulas": [{"formula": "GaSb", "space_group": "F-43m", "share_of_atoms": 0.8, "formation_energy_eV_per_atom": -0.206, "structure_is_from": "the Materials Project"}, {"formula": "CdS", "space_group": "P6_3mc", "share_of_atoms": 0.2, "formation_energy_eV_per_atom": -0.786, "structure_is_from": "the Materials Project"}], "energy_above_that_mixture_meV_per_atom": 8}, "structure": {"cell": {"a": 4.289, "c": 52.38}, "sites": [["Cd", "3a", 0, 0, 0], ["Ga", "3a", 0, 0, 0.1961], ["Ga", "3a", 0, 0, 0.3946], ["Ga", "3a", 0, 0, 0.5969], ["Ga", "3a", 0, 0, 0.7952], ["Sb", "3a", 0, 0, 0.1455], ["Sb", "3a", 0, 0, 0.5463], ["Sb", "3a", 0, 0, 0.7446], ["Sb", "3a", 0, 0, 0.9471], ["S", "3a", 0, 0, 0.3504]], "relaxed_in": "r²SCAN+rVV10", "before_relaxation": {"source": "a calculated one, made by putting other elements into a structure from the Materials Project or the Crystallography Open Database and relaxing it with the learned potential PET-OMat", "space_group": "R3m", "cell": {"a": 4.362, "c": 53.484}, "sites": [["Cd", "3a", 0, 0, 0], ["Ga", "3a", 0, 0, 0.196], ["Ga", "3a", 0, 0, 0.3945], ["Ga", "3a", 0, 0, 0.5968], ["Ga", "3a", 0, 0, 0.7952], ["Sb", "3a", 0, 0, 0.1455], ["Sb", "3a", 0, 0, 0.5463], ["Sb", "3a", 0, 0, 0.7447], ["Sb", "3a", 0, 0, 0.9472], ["S", "3a", 0, 0, 0.3506]]}}, "notes_on_the_results": {"notes": ["With a gap as narrow as this crystal's, r²SCAN+rVV10 can put the wrong valley lowest, as it does in Ge.", "Through its 3 S, Cd shares corners with 6 Cd (Cd–S–Cd 109°). That count leaves out Ga and Sb.", "The formation energy is relative to hcp Cd, α-Ga, rhombohedral Sb and orthorhombic S₈.", "No moments survive from a start with parallel spins.", "The band gap is direct, at Γ.", "In r²SCAN+rVV10, a gap as narrow as this crystal's is often half the real one, or less."]}, "run_times": {"relaxation_and_ground_state": ["r²SCAN+rVV10 single point, 3 runs (10 atoms): from 8 s (49 k-points) to 15 s (200 k-points) on 4 vCPUs, summing to 37 s.", "r²SCAN+rVV10 single point (10 atoms, 169 k-points): 8 s on 16 vCPUs (Intel Xeon).", "r²SCAN+rVV10 relaxation (10 atoms, 100 k-points, 5 steps): 19 s on 4 vCPUs (Intel Xeon 6975P-C).", "r²SCAN+rVV10 single point with band energies (10 atoms, 100 k-points, bands at 55 k-points): 11 s on 16 vCPUs (AMD EPYC).", "r²SCAN+rVV10 single point with band energies (10 atoms, 100 k-points, bands at 8 k-points): 30 s on 4 vCPUs (Intel Xeon).", "r²SCAN+rVV10+SOC single point with band energies, 2 runs (10 atoms, 49 k-points): 15 s (bands at 9 k-points) and 19 s (with a search for the band edges over many further k-points) on 16 vCPUs (AMD EPYC).", "Together these used 20 vCPU-minutes."]}}